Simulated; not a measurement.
{"formula": "BN", "space_group": "P6_3/mmc", "property": "a dopant's or impurity's charge states, levels and formation energy", "of": {"defect": "Er on B's site"}, "series": ["Guests on B's site in BN (P6_3/mmc)", "Er on B's site in different crystals"], "results": {"r²SCAN+rVV10": {"method": {"name": "r²SCAN+rVV10 supercell at one k-point, searched from several starting structures in PBEsol, corrected for its size, and set against HSE06's band edges, with the energies of the states that are stable or nearly so from a larger supercell of 200 atoms, with the 4f electrons of Er held in the core, as many as Er³⁺ has", "program": "VASP 6.6.1 for the supercells and the alignment of the band edges, and our DFT code for the host's permittivities, gap in HSE06 and competing phases, with our own scripts for the search, the relaxations and the size correction", "known_error": "As it's run here, against 16 measured levels of s and p elements on a site (12 in Si or Ge), this method was 0.09 eV off on average, or 7% of the gap (34% at worst), where guessing mid-gap is 31% off. That passed our mark. It gave no value for 2 more. The tests of the method as it's run here weren't blind: the calculation, and our rules for which values count, were refined after results on those cases had been seen, though nothing was fitted to them. Any level at which the 4f shell of Er gains or loses an electron is missing, and so is any charge that needs one. Localised holes have come out as much as 0.8 eV too deep, which for Zn in Ga₂O₃ was 108% of the measured depth. Formation energies were checked only for 8 interstitial 3d metals in Si, and were 0.43 eV (16%) from measured ones on average, and mostly too low.", "formation_energies": "They are VASP's, all raised by 0.20 eV, which is our DFT code's difference from it on single points at a charge of 0, each with its own elements. That is because VASP's PAW files here are lighter."}, "values": {"host_band_gap_in_HSE06_eV": 5.51, "stable_charges": [1, 0, -1], "transition_levels": [{"charges": "+1/0", "rests_on": "the carrier's orbital in the distorted cell without it, which avoids self-interaction", "above_valence_band_eV": 1.13, "below_conduction_band_eV": 4.38, "kind": "hole localised at the defect"}, {"charges": "0/-1", "above_valence_band_eV": 5.09, "below_conduction_band_eV": 0.42}], "formation_energy_with_fermi_level_at_valence_band_top_eV": {"+1": 2.13, "0": 3.26, "-1": 8.35, "-2": 14.32}, "formation_energy_with_fermi_level_in_mid_gap_eV": 3.26, "growth_for_these_energies": {"chemical_potentials_from_elements_at_0_K_eV": {"Er": 0.0, "B": 0.0}}, "unpaired_electrons_outside_4f_shells": {"+1": 1, "0": 0, "-1": 1}}, "bader_charges": {"method": "Bader's partition of r²SCAN+rVV10's density in our DFT code, on VASP's structures and spins, in units of e. They are usually much smaller than formal charges.", "by_the_cell's_charge": {"0": {"guest": 1.9, "atom_that_it_replaces": 2.31, "nearest_neighbours": [{"element": "N", "count": 3, "mean_charge": -2.14, "in_the_perfect_crystal": -2.31}]}, "−1": {"guest": 1.83, "atom_that_it_replaces": 2.31, "nearest_neighbours": [{"element": "N", "count": 4, "mean_charge": -2.21, "in_the_perfect_crystal": -2.31}]}}}, "second_code": {"method": "Our DFT code repeated the stable states in r²SCAN+rVV10 as single points on VASP's structures and spins, with its own PAW files and its own energies of the elements. It then searched each for a lower electronic state, with the spin free and the atoms held. The structures, the band edges, any change in a larger supercell and any hydrogen-like estimate are taken from the first calculation, so those aren't checked. For a localised carrier only the closed shell at its structure was repeated, since its energy is taken from that.", "levels_above_valence_band": {"(+1/0)": {"VASP_eV": 1.13, "dft_eV": 1.12, "difference_as_percent_of_the_gap": -0.3}, "(0/−1)": {"VASP_eV": 5.09, "dft_eV": 5.07, "difference_as_percent_of_the_gap": -0.5}}, "formation_energy_from_the_elements_in_mid_gap": {"VASP_eV": 3.06, "dft_eV": 3.26, "difference_as_percent": 6.7}, "search_by_charge": {"0": "It found no state more than 0.05 eV lower.", "−1": "It found no state more than 0.05 eV lower."}}, "g0w0": {"method": "Our DFT code ran G₀W₀ from r²SCAN, without spin–orbit coupling, on the host's own cell, with a k-mesh of 6×6×2, and on the defect's closed shells, with the supercell's 96 sites and one k-point. A closed shell's quasiparticle gives the level with the atoms held, and our own code corrects that for the cell's size, taking its charge as a point. VASP's energy of the relaxation that follows is added where an electron leaves, and subtracted where one arrives. A level that takes several electrons at once is the mean of its steps. These levels weren't converged in the cell's size or checked against measurements, and a d or f level can depend strongly on the functional from which G₀W₀ starts.", "host's_gap_eV": 6.34, "levels": {"(0/−1)": {"r²SCAN+rVV10's_level_as_percent_of_HSE06's_gap": 92, "G₀W₀'s_level_above_its_valence_band_eV": 5.68, "as_percent_of_its_gap": 90, "steps": [{"from_charge": 0, "to_charge": -1, "G₀W₀'s_level_with_the_atoms_held_eV": 6.22, "r²SCAN+rVV10's_relaxation_energy_eV": 0.48, "change_in_a_larger_supercell_eV": -0.06}]}}}}, "HSE06": {"method": {"name": "HSE06 supercell at one k-point, with the atoms relaxed from where r²SCAN+rVV10 left them after a search in PBEsol, and corrected for its size, with r²SCAN+rVV10's changes of energy in a larger supercell of 200 atoms, with the 4f electrons of Er held in the core, as many as Er³⁺ has", "program": "Our DFT code, after the semilocal runs in VASP 6.6.1, with our own scripts for the search, the relaxations and the size correction", "known_error": "As it's run here, against 18 measured levels of s and p elements on a site (13 in Si or Ge), this method was 0.08 eV off on average, or 9% of the gap (36% at worst), and mostly too high, where guessing mid-gap is 32% off. That passed our mark. The tests of the method as it's run here weren't blind: the calculation, and our rules for which values count, were refined after results on those cases had been seen, though nothing was fitted to them. Any level at which the 4f shell of Er gains or loses an electron is missing, and so is any charge that needs one. It usually binds a localised hole less deeply than the study in r²SCAN does."}, "values": {"host_band_gap_eV": 5.51, "stable_charges": [1, 0, -1], "transition_levels": [{"charges": "+1/0", "above_valence_band_eV": 0.6, "below_conduction_band_eV": 4.91}, {"charges": "0/-1", "above_valence_band_eV": 5.12, "below_conduction_band_eV": 0.39}], "capture_of_a_carrier": {"charge_before": 1, "captures": "electron", "zero_phonon_line_eV": 4.91, "relaxation_energy_eV": 0.69, "mean_phonon_energy_meV": 112, "huang_rhys_factor": null, "classical_barrier_to_nonradiative_capture_eV": 6.42, "emission_peak_if_radiative_eV": 4.22, "emission_width_at_300_K_eV": 0.66}}}, "DD-RSH-CAM": {"method": {"name": "DD-RSH-CAM supercell at one k-point, with the atoms relaxed from where r²SCAN+rVV10 left them after a search in PBEsol, and corrected for its size, with r²SCAN+rVV10's changes of energy in a larger supercell of 200 atoms, with the 4f electrons of Er held in the core, as many as Er³⁺ has", "program": "Our DFT code, after the semilocal runs in VASP 6.6.1, with our own scripts for the search, the relaxations and the size correction", "known_error": "As it's run here, against 16 measured levels of s and p elements on a site (13 in Si or Ge), this method was 0.10 eV off on average, or 10% of the gap (42% at worst), and mostly too high, where guessing mid-gap is 31% off. That passed our mark. It gave no value for 2 more. The tests of the method as it's run here weren't blind: the calculation, and our rules for which values count, were refined after results on those cases had been seen, though nothing was fitted to them. Any level at which the 4f shell of Er gains or loses an electron is missing, and so is any charge that needs one. Localised holes have come out over 1 eV too deep, which for Li in MgO is over 150% of the measured depth."}, "values": {"host_band_gap_eV": 6.73, "stable_charges": [2, 1, 0, -1], "transition_levels": [{"charges": "+2/+1", "above_valence_band_eV": 0.12, "below_conduction_band_eV": 6.61}, {"charges": "+1/0", "above_valence_band_eV": 1.28, "below_conduction_band_eV": 5.45}, {"charges": "0/-1", "above_valence_band_eV": 5.87, "below_conduction_band_eV": 0.86}], "capture_of_a_carrier": {"charge_before": 1, "captures": "electron", "zero_phonon_line_eV": 5.45, "relaxation_energy_eV": 0.79, "mean_phonon_energy_meV": 117, "huang_rhys_factor": null, "classical_barrier_to_nonradiative_capture_eV": 6.86, "emission_peak_if_radiative_eV": 4.66, "emission_width_at_300_K_eV": 0.73}}}}, "agreement": "The functionals r²SCAN+rVV10, HSE06 and DD-RSH-CAM agree that this defect can turn positive (a donor level) or negative (an acceptor level), but not on its charges: in r²SCAN+rVV10 and HSE06 it is stable at a charge of +1, 0 and −1; in DD-RSH-CAM at +2, +1, 0 and −1. A level counts here however deep it is, and needn't dope the crystal. Of the levels that can be compared, (+1/0) differs most: r²SCAN+rVV10, HSE06 and DD-RSH-CAM put it 21%, 11% and 19% of the way up their gaps, and differ by 10% of the gap. These results aren't independent: the hybrids start from r²SCAN+rVV10's structures and spins, or from each other's, and try no other charge, and r²SCAN+rVV10 takes HSE06's band edges.", "formation_energy_from_the_elements_in_mid_gap": {"about": "The guest comes from its element at 0 K, and any atom that it replaces returns to its own, so no compound limits their chemical potentials. The Fermi level is in the middle of HSE06's gap, and each method has its own lowest charge there. The elements have r²SCAN's structures and magnetic orders in each method, but for weak moments and moves worth under 0.05 eV, and any change that r²SCAN found in a larger supercell is added in each. Unless it's noted otherwise, the r²SCAN and rev-vdW-DF2 values are VASP's, shifted by our DFT code's difference from it on single points in r²SCAN. The HSE06 value comes from the same code and supercells as its levels, with no dispersion forces. The rev-vdW-DF2 value comes from single points in VASP on r²SCAN's structures and spins, at each charge within 0.5 eV of the lowest in r²SCAN. HSE06's and rev-vdW-DF2's formation energies haven't been checked against measurements. The shift of VASP's values is 0.20 eV upwards. The 4f electrons of Er are held in the core, in the metal too, which may move all these values alike by some tenths of an eV.", "r²SCAN+rVV10": {"program": "VASP, shifted towards our DFT code", "charge": 0, "energy_eV": 3.26}, "HSE06": {"program": "our DFT code", "charge": 0, "energy_eV": 3.73, "by_charge_with_fermi_level_at_valence_band_top_eV": {"+1": 3.13, "0": 3.73, "−1": 8.85}}, "rev-vdW-DF2": {"program": "VASP, shifted towards our DFT code", "charge": 0, "energy_eV": 3.45}, "agreement": {"on_the_sign": "they agree", "spread_eV": 0.47, "spread_as_percent_of_the_mean_size": 14}}, "explaining_quantities": {"about": "These are for the first supercell, and the charges that came out stable, except those whose energy is only an estimate. Each functional relaxes from the last one's structure, and stops once it's predicted to gain under 8 meV more (16 in r²SCAN, after its first step), so distances may be a few hundredths of an Å off its own minimum, or still the last one's. One k-point can split bonds that should be equal, by as much as 6% for a soft centre in a narrow gap, and so a splitting of that size doesn't show a real distortion. A guest's move off its site may be false too. Orbitals are Kohn–Sham ones at the supercell's one k-point, which misses the band edges, and count from that functional's own valence-band top with no correction for the cell's charge, so they aren't transition levels. The nearest atoms needn't all be bonded.", "host_band_edges_on_r²SCAN+rVV10's_structure_with_the_mean_potentials_aligned": {"r²SCAN+rVV10": {"valence_band_top_eV": 0.0, "conduction_band_bottom_eV": 4.76}, "HSE06": {"valence_band_top_eV": -0.55, "conduction_band_bottom_eV": 4.96}}, "host_static_permittivity_in_r²SCAN_principal_values": [3.2, 6.3, 6.3], "r²SCAN+rVV10": {"moments_and_shares": "within VASP's atomic spheres", "nearest_atoms_of_the_replaced_atom_Å": {"N": [1.44, 1.44, 1.44]}, "by_charge": {"+1": {"nearest_atoms_Å": {"N": [2.08, 2.09, 2.19, 2.45]}, "guest_off_its_site_Å": 1.25, "largest_move_of_a_host_atom_Å": 0.43, "percent_of_the_trapped_carrier_on_the_guest": 10}, "0": {"no_atom_moved_in_this_functional": true, "nearest_atoms_Å": {"N": [2.06, 2.06, 2.06, 2.52]}, "guest_off_its_site_Å": 1.06, "largest_move_of_a_host_atom_Å": 0.32, "the_cell's_moment_μB": 0, "highest_filled_orbital": {"eV": 0.5, "percent_on_the_guest": 10}, "lowest_empty_orbital": {"eV": 4.64, "percent_on_the_guest": 25}}, "-1": {"nearest_atoms_Å": {"N": [2.08, 2.09, 2.1, 2.51]}, "guest_off_its_site_Å": 1.08, "largest_move_of_a_host_atom_Å": 0.34, "the_cell's_moment_μB": 1, "moment_on_the_guest_μB": 0.26, "highest_filled_orbital": {"eV": 3.61, "percent_on_the_guest": 35}, "lowest_empty_orbital": {"eV": 4.79, "percent_on_the_guest": 26}}}}, "HSE06": {"moments_and_shares": "Hirshfeld's and Voronoi's, in our DFT code", "nearest_atoms_of_the_replaced_atom_Å": {"N": [1.44, 1.44, 1.44]}, "by_charge": {"+1": {"nearest_atoms_Å": {"N": [2.07, 2.09, 2.21, 2.44]}, "guest_off_its_site_Å": 1.25, "largest_move_of_a_host_atom_Å": 0.41, "the_cell's_moment_μB": 1, "moment_on_the_guest_μB": 0.02, "highest_filled_orbital": {"eV": 0.17, "percent_on_the_guest": 2}, "lowest_empty_orbital": {"eV": 1.49, "percent_on_the_guest": 4}}, "0": {"nearest_atoms_Å": {"N": [2.06, 2.07, 2.07, 2.51]}, "guest_off_its_site_Å": 1.07, "largest_move_of_a_host_atom_Å": 0.31, "the_cell's_moment_μB": 0, "highest_filled_orbital": {"eV": 0.36, "percent_on_the_guest": 3}, "lowest_empty_orbital": {"eV": 5.4, "percent_on_the_guest": 10}}, "-1": {"nearest_atoms_Å": {"N": [2.09, 2.09, 2.11, 2.49]}, "guest_off_its_site_Å": 1.08, "largest_move_of_a_host_atom_Å": 0.34, "the_cell's_moment_μB": 1, "moment_on_the_guest_μB": 0.22, "highest_filled_orbital": {"eV": 3.97, "percent_on_the_guest": 14}, "lowest_empty_orbital": {"eV": 5.54, "percent_on_the_guest": 10}}}}, "DD-RSH-CAM": {"moments_and_shares": "Hirshfeld's and Voronoi's, in our DFT code", "nearest_atoms_of_the_replaced_atom_Å": {"N": [1.44, 1.44, 1.44]}, "by_charge": {"+2": {"nearest_atoms_Å": {"N": [2.17, 2.18, 2.2, 2.36], "B": [2.7, 2.71]}, "guest_off_its_site_Å": 1.38, "largest_move_of_a_host_atom_Å": 0.48, "the_cell's_moment_μB": 2, "moment_on_the_guest_μB": 0.0, "highest_filled_orbital": {"eV": -0.04, "percent_on_the_guest": 3}, "lowest_empty_orbital": {"eV": 2.54, "percent_on_the_guest": 4}}, "+1": {"nearest_atoms_Å": {"N": [2.07, 2.07, 2.22, 2.44]}, "guest_off_its_site_Å": 1.22, "largest_move_of_a_host_atom_Å": 0.39, "the_cell's_moment_μB": 1, "moment_on_the_guest_μB": 0.02, "highest_filled_orbital": {"eV": 0.11, "percent_on_the_guest": 2}, "lowest_empty_orbital": {"eV": 2.97, "percent_on_the_guest": 4}}, "0": {"nearest_atoms_Å": {"N": [2.06, 2.07, 2.07, 2.51]}, "guest_off_its_site_Å": 1.06, "largest_move_of_a_host_atom_Å": 0.31, "the_cell's_moment_μB": 0, "highest_filled_orbital": {"eV": 0.3, "percent_on_the_guest": 2}, "lowest_empty_orbital": {"eV": 6.62, "percent_on_the_guest": 10}}, "-1": {"nearest_atoms_Å": {"N": [2.09, 2.09, 2.13, 2.47]}, "guest_off_its_site_Å": 1.07, "largest_move_of_a_host_atom_Å": 0.35, "the_cell's_moment_μB": 1, "moment_on_the_guest_μB": 0.23, "highest_filled_orbital": {"eV": 4.14, "percent_on_the_guest": 15}, "lowest_empty_orbital": {"eV": 6.73, "percent_on_the_guest": 11}}}}}, "structure": {"host": {"relaxed_in": "r²SCAN+rVV10", "relaxed_by": "our DFT code", "cell": {"a": 2.501, "c": 6.529}, "sites": [["B", "2c", "1/3", "2/3", 0.25], ["N", "2d", "1/3", "2/3", 0.75]], "starting_structure": "a measured one from the Crystallography Open Database"}, "defect_in_r²SCAN+rVV10": {"supercell_vectors_Å": [[3.751, -6.497, 6.529], [-7.502, 0.0, 6.529], [-5.001, -8.662, 0.0]], "the_16_nearest_atoms_from_the_guest_by_charge_Å": {"+1": [["N", 1.31, -0.82, -1.38], ["N", -0.06, 1.54, -1.4], ["N", -1.41, -0.8, -1.48], ["N", -0.02, -0.02, 2.45], ["B", 1.25, -0.76, 2.38], ["B", -0.03, 1.45, 2.39], ["B", -1.3, -0.75, 2.37], ["B", 2.5, -0.05, -1.38], ["B", 1.21, 2.17, -1.41], ["B", 1.27, -2.22, -1.41], ["B", -1.3, 2.21, -1.41], ["B", -1.28, -2.22, -1.5], ["B", -2.58, 0.02, -1.48], ["N", 2.45, 1.41, -1.31], ["N", -0.02, -2.92, -1.41], ["N", -2.54, 1.45, -1.4]], "0": [["N", -0.03, 1.57, -1.32], ["N", -1.39, -0.78, -1.3], ["N", 1.35, -0.8, -1.33], ["N", -0.02, 0.0, 2.52], ["B", 1.22, 2.2, -1.26], ["B", 2.52, -0.03, -1.26], ["B", 1.27, -2.2, -1.26], ["B", -1.31, -2.18, -1.25], ["B", -1.28, 2.21, -1.24], ["B", -2.57, -0.02, -1.24], ["B", 1.25, -0.74, 2.47], ["B", -0.02, 1.46, 2.48], ["B", -1.29, -0.73, 2.47], ["N", 2.47, 1.44, -1.17], ["N", -0.02, -2.89, -1.17], ["N", -2.53, 1.44, -1.16]], "-1": [["N", -1.37, -0.75, -1.38], ["N", 1.41, -0.76, -1.35], ["N", 0.01, 1.6, -1.36], ["N", 0.02, 0.02, 2.51], ["B", 0.02, 1.48, 2.16], ["B", -1.28, -2.14, -1.3], ["B", 1.32, -2.15, -1.28], ["B", -2.53, 0.01, -1.29], ["B", -1.22, 2.24, -1.26], ["B", -1.24, -0.7, 2.47], ["B", 1.25, 2.23, -1.26], ["B", 1.28, -0.7, 2.46], ["B", 2.57, 0.01, -1.26], ["N", 0.02, -2.84, -1.2], ["N", -2.49, 1.48, -1.18], ["N", 2.52, 1.48, -1.17]]}}}, "notes": {"on all the methods": ["Charges from +2 to −2 were calculated, in a supercell of 96 atoms whose images lie 9.9 Å apart. There, at one mean-value k-point, away from Γ, VASP relaxed 51 defect structures with PBEsol, and then, with r²SCAN+rVV10, the best at each charge that the defect held. A relaxation stops, often at its first step in the second functional, once it is predicted to gain under 4 meV more in the first or 8 meV in the second (16 after its first step), and that gain is counted. One that runs out of steps may have up to 50 meV left. The size correction (after Kumagai and Oba) uses a static permittivity of 3.2 to 6.3 by axis. Of the structures in PBEsol, 36 began from random distortions, at charges of +2, +1, 0, −1 and −2. Where PBEsol left other forms near the best there, the lowest few were relaxed in r²SCAN+rVV10 too. That stage found no clearly lower state that is counted. Since the first supercell's size can decide between close structures, one more of them, at a charge of 0, was relaxed in r²SCAN+rVV10 in a larger one too. No clearly lower state came of that.", "An electron that might trap itself beside it wasn't sought.", "Only the nearest neighbours are listed, so longer bonds may be left out.", "Every value leaves out spin–orbit coupling, which in r²SCAN+rVV10 hardly changes the host's gap.", "The host was relaxed with its symmetry kept. On a coarser k-mesh that both codes took, VASP's gap with the supercell's PAW files differs from our DFT code's in HSE06 by −0.008 eV (−0.1%), and in DD-RSH-CAM by −0.008 eV (−0.1%).", "DD-RSH-CAM's share of exact exchange comes from the electronic permittivity in r²SCAN, and wasn't made self-consistent. Fitted to the screening in the random-phase approximation on r²SCAN's bands, its inverse range is 1.42 Å⁻¹.", "The search can still miss a lower structure. In 91 settled defects of a random sample, twelve further random starting structures at each charge that they held lowered the least energy at some Fermi level by over 0.1 eV in 11, in r²SCAN's first supercell. The median of those falls was 0.4 eV (17% of the gap), and the largest 1.9 eV. Counting unstable charges too, 27 of 424 states fell by over 0.1 eV. This record's values include no such further random structures.", "To scale any error here, 0.1 eV is 1.8% of this crystal's gap in HSE06. The tests and other runs of ours that the methods' notes cite mostly used earlier builds of the programs."], "on r²SCAN+rVV10": ["Aligned by the mean electrostatic potential, HSE06's valence-band top lies 0.55 eV below r²SCAN+rVV10's, and its conduction-band bottom 0.21 eV above r²SCAN+rVV10's, whose gap is 4.76 eV with the supercell's settings. Unless it is said below, a deep level stays put while those edges move, so its depth changes by that edge's shift.", "With r²SCAN+rVV10, VASP also relaxed the states that are stable or nearly so in a larger supercell, of 200 atoms whose images lie 12.5 Å apart, and corrected them likewise. That changed their energies by −0.06 eV at +1 with the hole trapped, +0.05 eV at 0 and −0.01 eV at −1. The results include those changes, while the structures and the relaxation that follows a capture are the first cell's. Any other charge takes the change of the nearest one that was repeated without a trapped carrier. Counting from the valence-band top, the first cell alone gave (+1/0) at 1.02 eV; (0/−1) at 5.16 eV. A still larger cell might move (+1/0) by up to as much again, either way.", "At the level (+1/0) the hole is localised on a single N (one with 2 B and 1 Er neighbours). Its energy is taken from the orbital that it empties, in the distorted cell with that orbital filled, since r²SCAN would spread it out, and moves with the valence-band top from r²SCAN to HSE06.", "At a charge of 0, it has 3 N at 2.06 Å, where B had 3 N at 1.44 Å, and lies 1.1 Å off the site. At a charge of −1, with one unpaired electron and 71% of the atoms' spin on one Er and one B, it has 4 N at 2.08 to 2.51 Å, where B had 3 N at 1.44 Å, and lies 1.1 Å off the site. At a charge of +1 the defect has the localised hole. 47% of its orbital is on one N, with 10% on one Er and 9% on another N nearby. The first N's 2 bonds to B, of 1.40 Å, lengthen by 0.03 Å, and its bond to Er, of 2.06 Å, lengthens by 0.13 Å.", "The following capture's numbers are only for information, and aren't settled, since the carrier is loosely trapped, and in an earlier test in GaN such a one's emission came out 0.8 eV too low, or 23% of its gap. At a charge of +1 the defect can capture an electron from the conduction-band bottom, which frees 4.38 eV. The atoms then move, by 2.4 amu^½ Å in mass-weighted distance, and give 0.60 eV to phonons, so the emission peaks at 3.79 eV. Of that relaxation, 0.13 eV is the correction for the cell's size, mostly for the ions' polarisation beyond it. The motion and its forces are only those within the cell. By the forces that set off that motion, the phonons' mean energy is 106 meV, and so the Huang–Rhys factor is 5.6. That makes the band 0.59 eV wide at half its height in the cold, and 0.60 eV at 300 K. The two states' parabolas cross 6.0 eV up, which is the classical barrier to capture without light. Any error in HSE06's gap passes into these energies.", "Each layer's mean position in its plane was held, since in a supercell one defect can make whole layers slide, as it couldn't in a large crystal. The 4f electrons of Er are held in the core, so any band edge, level or trapping that they would bring is left out.", "The supercell's shape and volume were held, and the strain around this Er reaches its images, so the formation energies may be too high or too low.", "In GaN, two holes that spread as far over their neighbours as this one still came out about 0.2 eV too deep, or 6% of its gap, in the larger supercell. HSE06 often makes so wide a gap too narrow, by a few tenths of an eV or, in the widest, by over 2 eV, so levels may lie further from one edge or both than is given, and one just inside the true gap may be missed. The edges' error also passes into the formation energies of charged states, and of those with a shallow or localised carrier.", "The formation energies count from the elements at 0 K, and not from a real growth, since a compound that limits that is held out so that predictions can be checked on it. So they don't tell how readily the defect forms, and may be below zero."], "on HSE06": ["Our DFT code then relaxed the perfect cell and six of the defect's structures in HSE06, on the same lattice but without dispersion forces. The perfect cell's atoms hardly moved. The valence-band top is the perfect cell's highest level, moved by HSE06's step from its k-point to the true top, and the gap of 5.5 eV is HSE06's by our DFT code.", "At each structure's end our DFT code searched for a lower electronic state, with the net spin free. The atoms were held in that search, so it can miss a state that is lower only once they have moved. For the states that count it found none more than 0.03 eV lower.", "With r²SCAN+rVV10, VASP also relaxed the states that are stable or nearly so in a larger supercell, of 200 atoms whose images lie 12.5 Å apart, and corrected them likewise. That changed their energies by −0.06 eV at +1, +0.05 eV at 0 and −0.01 eV at −1. HSE06 wasn't run in that cell, and its energies at those charges are given the same changes. A still larger cell might move a level by up to as much again, either way. Any other charge takes the change of the nearest one that was repeated without a trapped carrier. Where its own hole is spread and not trapped, that state takes the change of the one without it.", "As the Fermi level rises through the gap, the defect's charge goes from +1 to 0, then −1. (+1/0) lies 0.60 eV above the valence-band top and 4.91 eV below the conduction-band bottom. (0/−1) lies 5.12 eV above the valence-band top and 0.39 eV below the conduction-band bottom.", "Counting from the valence-band top, the study from r²SCAN+rVV10's energies, in the same gap, has (+1/0) at 1.13 eV; (0/−1) at 5.09 eV. That study's energy at a charge of +1 isn't plain r²SCAN's, whose self-interaction tends to spread a carrier. The trapped hole's energy is taken from its orbital, as calculated in the same structure without that carrier.", "At a charge of 0, it has 4 N at 2.06 to 2.51 Å, where B had 3 N at 1.44 Å, and lies 1.1 Å off the site. At a charge of +1, with one unpaired electron and 57% of the atoms' spin on one N, it has 4 N at 2.07 to 2.44 Å, where B had 3 N at 1.44 Å, and lies 1.2 Å off the site. At a charge of −1, with one unpaired electron and 52% of the atoms' spin on one B and one Er, it has 4 N at 2.09 to 2.49 Å, where B had 3 N at 1.44 Å, and lies 1.1 Å off the site.", "The defect's own relaxation in HSE06 gained 0.03 eV at +2, 0.04 eV at +1, 0.02 eV at 0, 0.03 eV at −1 and 0.02 eV at −2. With self-interaction taken out, the study in r²SCAN traps a hole 1.13 eV from the valence-band top, at a charge of +1. Methods can differ by half an eV or more on such a carrier, even on one structure.", "At a charge of +1 the defect can capture an electron from the conduction-band bottom, which frees 4.91 eV. The atoms then move, by 2.7 amu^½ Å in mass-weighted distance, and give 0.69 eV to phonons, so the emission peaks at 4.22 eV. Of that relaxation, 0.13 eV is the correction for the cell's size, mostly for the ions' polarisation beyond it. The motion and its forces are only those within the cell. By the forces that set off that motion, the phonons' mean energy is 112 meV. That makes the band 0.66 eV wide at half its height in the cold, and 0.66 eV at 300 K. The two states' parabolas cross 6.4 eV up, which is the classical barrier to capture without light. Any error in HSE06's gap passes into these energies. Stiff modes rule the phonons' mean energy, and far softer ones the atoms' motion, so that Huang–Rhys factor can't be trusted. This isn't the light of a transition within Er's own d or f shells, which wasn't calculated. This hybrid's light, as it's calculated here, wasn't checked against measurement.", "Each layer's mean position in its plane was held, since in a supercell one defect can make whole layers slide, as it couldn't in a large crystal. The 4f electrons of Er are held in the core, so any band edge, level or trapping that they would bring is left out.", "HSE06 often makes so wide a gap too narrow, by a few tenths of an eV or, in the widest, by over 2 eV, so levels may lie further from one edge or both than is given, and one just inside the true gap may be missed.", "The search can miss holes that are trapped on separate anions, and the hybrid was given a further start for them only where its notes say so, on one choice of atoms. So a state with several holes may lie lower than any here, by some tenths of an eV or more, which would move or add levels on the valence band's side."], "on DD-RSH-CAM": ["Our DFT code then relaxed the perfect cell and six of the defect's structures in DD-RSH-CAM, on the same lattice but without dispersion forces. The perfect cell's atoms hardly moved. The valence-band top is the perfect cell's highest level, moved by DD-RSH-CAM's step from its k-point to the true top, and the gap of 6.7 eV is DD-RSH-CAM's by our DFT code. DD-RSH-CAM's share of exact exchange falls from 100% at short range to 26% at long range, which is the inverse of the crystal's electronic permittivity, and is half way between at 0.3 Å.", "At each structure's end our DFT code searched for a lower electronic state, with the net spin free. The atoms were held in that search, so it can miss a state that is lower only once they have moved. For the states that count it found none more than 0.03 eV lower.", "With r²SCAN+rVV10, VASP also relaxed the states that are stable or nearly so in a larger supercell, of 200 atoms whose images lie 12.5 Å apart, and corrected them likewise. That changed their energies by −0.06 eV at +1, +0.05 eV at 0 and −0.01 eV at −1. DD-RSH-CAM wasn't run in that cell, and its energies at those charges are given the same changes. A still larger cell might move a level by up to as much again, either way. Any other charge takes the change of the nearest one that was repeated without a trapped carrier. Where its own hole is spread and not trapped, that state takes the change of the one without it.", "As the Fermi level rises through the gap, the defect's charge goes from +2 to +1, then 0, then −1. (+2/+1) lies 0.12 eV above the valence-band top and 6.61 eV below the conduction-band bottom. (+1/0) lies 1.28 eV above the valence-band top and 5.45 eV below the conduction-band bottom. (0/−1) lies 5.87 eV above the valence-band top and 0.86 eV below the conduction-band bottom.", "Counting from the valence-band top, the study from r²SCAN+rVV10's energies, in HSE06's gap of 5.5 eV, has (+1/0) at 1.13 eV; (0/−1) at 5.09 eV. That puts (+1/0) 4.38 eV and (0/−1) 0.42 eV below HSE06's conduction-band bottom. That study's energy at a charge of +1 isn't plain r²SCAN's, whose self-interaction tends to spread a carrier. The trapped hole's energy is taken from its orbital, as calculated in the same structure without that carrier.", "At a charge of 0, it has 4 N at 2.06 to 2.51 Å, where B had 3 N at 1.44 Å, and lies 1.1 Å off the site. At a charge of +1, with one unpaired electron and 66% of the atoms' spin on one N, it has 4 N at 2.07 to 2.44 Å, where B had 3 N at 1.44 Å, and lies 1.2 Å off the site. At a charge of −1, with one unpaired electron and 54% of the atoms' spin on one B and one Er, it has 4 N at 2.09 to 2.47 Å, where B had 3 N at 1.44 Å, and lies 1.1 Å off the site. At a charge of +2, with two unpaired electrons and 75% of the atoms' spin on three N, it has 4 N at 2.17 to 2.36 Å, where B had 3 N at 1.44 Å, and lies 1.4 Å off the site.", "The defect's own relaxation in DD-RSH-CAM gained 0.06 eV at +2, 0.10 eV at +1, 0.06 eV at 0, 0.05 eV at −1 and 0.05 eV at −2. With self-interaction taken out, the study in r²SCAN traps a hole 1.13 eV from the valence-band top, at a charge of +1. Methods can differ by half an eV or more on such a carrier, even on one structure.", "At a charge of +1 the defect can capture an electron from the conduction-band bottom, which frees 5.45 eV. The atoms then move, by 2.5 amu^½ Å in mass-weighted distance, and give 0.79 eV to phonons, so the emission peaks at 4.66 eV. Of that relaxation, 0.13 eV is the correction for the cell's size, mostly for the ions' polarisation beyond it. The motion and its forces are only those within the cell. By the forces that set off that motion, the phonons' mean energy is 117 meV. That makes the band 0.72 eV wide at half its height in the cold, and 0.73 eV at 300 K. The two states' parabolas cross 6.9 eV up, which is the classical barrier to capture without light. Any error in DD-RSH-CAM's gap passes into these energies. Stiff modes rule the phonons' mean energy, and far softer ones the atoms' motion, so that Huang–Rhys factor can't be trusted. This isn't the light of a transition within Er's own d or f shells, which wasn't calculated. This hybrid's light, as it's calculated here, wasn't checked against measurement.", "Each layer's mean position in its plane was held, since in a supercell one defect can make whole layers slide, as it couldn't in a large crystal. The 4f electrons of Er are held in the core, so any band edge, level or trapping that they would bring is left out. That near the valence-band top, and at so high a charge, (+2/+1) may not lie in the gap at all, given the error of the correction for the cell's size.", "The search can miss holes that are trapped on separate anions, and the hybrid was given a further start for them only where its notes say so, on one choice of atoms. So a state with several holes may lie lower than any here, by some tenths of an eV or more, which would move or add levels on the valence band's side."]}, "run_times": ["HSE06 single point, with a search for lower states, in our DFT code (96 atoms): 127 s on 8 vCPUs (AMD EPYC).", "HSE06 relaxation, with a search for lower states, in our DFT code (96 atoms): 59 s on 8 vCPUs (AMD EPYC).", "HSE06 band edges of the host in our DFT code (4 atoms): 4 s on 16 vCPUs (AMD EPYC).", "HSE06 relaxation, with a search for lower states, in our DFT code, 6 runs (96 atoms): 13 to 26 s each on one H200.", "DD-RSH-CAM single point, with a search for lower states, in our DFT code (96 atoms): 214 s on 8 vCPUs (AMD EPYC).", "DD-RSH-CAM relaxation, with a search for lower states, in our DFT code (96 atoms): 92 s on 8 vCPUs (AMD EPYC).", "DD-RSH-CAM band edges of the host in our DFT code (4 atoms): 5 s on 16 vCPUs (AMD EPYC).", "DD-RSH-CAM relaxation, with a search for lower states, in our DFT code, 6 runs (96 atoms): 20 to 47 s each on one H200.", "HSE06 single point, with a search for lower states, in our DFT code (96 atoms): 13 s on one H200.", "DD-RSH-CAM single point, with a search for lower states, in our DFT code (96 atoms): 10 s on one H200.", "HSE06 single point of a reference in our DFT code, 2 runs (2 to 12 atoms): 19 to 49 s each on 8 vCPUs (AMD EPYC).", "r²SCAN+rVV10 single point, with a search for lower states, in our DFT code, 4 runs (96 atoms): 40 to 78 s each on 8 vCPUs (AMD EPYC).", "r²SCAN+rVV10 single point of a reference in our DFT code, 2 runs (2 to 12 atoms): 5 to 7 s each on 8 vCPUs (AMD EPYC).", "G₀W₀ of the host in our DFT code (4 atoms): 4 s on 32 vCPUs (AMD EPYC).", "G₀W₀ of a doped supercell in our DFT code (96 atoms): 49 s on 16 vCPUs (AMD EPYC)."]}